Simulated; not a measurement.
{"material": "amorphous SiO₂/largely crystalline HfO₂ with an oxide layer of 50% Sn and 50% Zr", "family": "dipole layers between amorphous silica and largely crystalline hafnia", "design": {"dopant": "Zr", "codopant": "Sn", "share": 50}, "added_cations_1e14_per_cm2": {"Sn": 3.63, "Zr": 3.63}, "method": "Learned potentials made this structure. NEP89 quenched the two films, and PET-MAD relaxed them, and then, with every mass set to 25 u, melted the middle of the stack at 5000 K, held it at 3200 K for 4.5 ps, cooled it to 1400 K in 9 ps and then to 100 K, and relaxed it. r²SCAN at 500 eV (PAW, Γ point, dipole correction) then relaxed it for up to 12 steps, towards 0.12 eV/Å. Atoms tagged 0 stayed where the potentials put them, and those tagged 2 moved as one body. The undoped stacks' and crystalline oxides' values were calculated beforehand in the DFT code, with the same PAW files. A threshold shift is the vacuum step of a blank, which is the same stack with a layer of HfO₂, less this stack's.", "check_against_measurements": "This method missed its check: for six elements, differences between mean shifts were 0.32 V off, where 0.25 was allowed and predicting no change gives 0.44. That supports a large change's direction, and not its size. The other quantities are unchecked. No measured shift was compared for Sn. No measured shift was compared for Zr.", "limits": "There is no silicon channel, gate metal or fixed charge, and the layer was put at the interface by hand. The potentials have no explicit long-range electrostatics. PET-MAD's energies favour large dipoles more than r²SCAN's do, so it probably exaggerates differences between layers. The slab's free faces can set its gap. The melt's height is fixed by an assumed volume for each oxide, which the added thickness mostly repeats.", "note": "This is one small glass. Its step scatters from glass to glass by 0.6 to 1.2 V, depending on the layer, so only the mean of many is a prediction. A state's shares are as the DFT code divides it among the atoms, and another division would give other shares.", "zero_of_the_shifts": "The blank only adds HfO₂ to HfO₂, which should shift nothing, yet its vacuum step lies 0.26 ± 0.05 V from that of the stack with no layer, for an unknown cause. So the zero of these shifts is unsure by about that much, and those from the blank were mostly more negative than the measured ones. This layer's mean shift is negative from the blank and positive from the stack with no layer, so the calculation doesn't show which way it moves a threshold.", "threshold_shift_of_all_cells_V": {"mean": -0.092, "standard_error": 0.066, "cells": 121, "mean_from_the_stack_with_no_layer": 0.193}, "r2SCAN": {"vacuum_step_hafnia_less_silica_eV": -0.972, "slab_gap_eV": 3.641, "highest_filled_state_shares": {"Si": 0.0, "O": 0.95, "Hf": 0.03, "Zr": 0.0, "Sn": 0.02}, "lowest_empty_state_shares": {"Si": 0.04, "O": 0.6, "Hf": 0.05, "Zr": 0.02, "Sn": 0.3}, "threshold_shift_V": -0.269, "largest_force_left_eV_per_angstrom": 0.067, "dopants": {"Sn": {"effective_coordination_number": 4.32, "oxygen_bond_angstrom": 1.979, "share_of_its_oxygens_on_Si": 0.53, "share_of_its_oxygens_on_Hf": 0.27}, "Zr": {"effective_coordination_number": 4.27, "oxygen_bond_angstrom": 2.013, "share_of_its_oxygens_on_Si": 0.53, "share_of_its_oxygens_on_Hf": 0.35}}, "Si_O_Si_bridges": 40, "oxygens_on_one_Si": 16, "O_O_bonds": 0}, "structure_from_the_learned_potentials": {"cell_angstrom": [10.5, 10.5, 29.0], "elements": "Si Si O O O O Si Si O Si Si Si O O Si O O O O O Si Si Si O Si Si O O Si Si O Si O O O O O Si Si O O O O O O O O O O O Si O Si O O O Si O O O Si O O O O O O O O Si Si O O O O O Hf Hf Hf O O O Hf O O O O O Hf O Hf O Hf O O O O Hf O O Hf O Hf Hf Hf O O Hf Hf O Hf O O O O O Hf O O O O O Hf Hf Hf O Hf O Hf O O O O O O Hf O O O O O Hf O Hf Zr O O Sn O O O Zr Sn O O Sn O O O Sn O O O O Zr Zr O O", "tags": "111011101000100000101010100111110001000011100110010010100101111001100101112111111212122221212121122212221112112222121112212121122211112222221121111111111111111111111111", "positions_angstrom": [[1.897, 10.308, 12.398], [8.307, 0.882, 9.081], [1.893, 5.678, 9.386], [2.651, 1.291, 7.066], [2.512, 5.983, 16.323], [9.317, 10.411, 9.953], [5.764, 8.078, 10.966], [8.625, 1.405, 5.957], [5.715, 6.615, 11.62], [2.862, 2.906, 6.997], [1.826, 6.92, 8.35], [10.411, 3.842, 5.907], [5.946, 9.361, 11.964], [6.499, 3.457, 7.23], [7.624, 4.631, 7.274], [4.256, 3.054, 6.075], [7.015, 5.874, 6.45], [8.949, 10.359, 5.534], [8.51, 9.623, 12.382], [7.37, 8.236, 5.408], [7.111, 9.485, 13.11], [3.783, 0.12, 7.104], [2.511, 4.235, 9.806], [3.461, 9.398, 6.073], [9.769, 9.689, 11.366], [7.291, 8.768, 8.615], [8.755, 1.414, 7.6], [8.578, 1.101, 17.645], [3.719, 6.585, 15.336], [8.119, 3.932, 10.083], [7.019, 0.242, 14.178], [9.439, 3.079, 14.346], [2.096, 7.242, 5.204], [6.136, 8.044, 7.725], [7.091, 1.838, 5.471], [8.587, 7.807, 18.23], [9.135, 4.276, 6.82], [0.604, 6.722, 5.691], [6.324, 7.329, 6.261], [3.176, 3.6, 8.455], [2.41, 0.907, 13.463], [0.376, 0.192, 11.982], [8.079, 2.307, 9.848], [7.843, 4.937, 8.838], [9.776, 2.42, 5.325], [7.127, 8.048, 10.046], [1.822, 8.286, 9.268], [1.421, 3.504, 6.49], [3.222, 7.095, 7.526], [6.93, 4.23, 11.116], [3.409, 7.758, 6.048], [8.639, 8.682, 7.656], [6.464, 5.311, 12.186], [4.869, 7.239, 5.539], [4.313, 8.192, 10.283], [10.0, 7.893, 5.426], [8.78, 8.806, 6.007], [2.72, 10.184, 10.985], [7.026, 10.352, 8.863], [9.703, 1.541, 14.786], [0.249, 4.024, 11.61], [3.184, 7.783, 18.37], [3.695, 4.428, 10.906], [5.224, 0.85, 6.879], [3.758, 9.966, 8.565], [9.533, 4.472, 10.652], [10.016, 3.2, 12.805], [0.204, 5.249, 5.07], [0.657, 6.54, 7.308], [3.116, 9.168, 9.791], [5.748, 2.313, 6.358], [7.635, 5.768, 13.208], [8.898, 9.649, 19.829], [6.222, 2.612, 20.282], [7.918, 2.516, 23.924], [7.985, 6.203, 16.35], [7.434, 5.99, 18.529], [4.814, 4.262, 19.769], [4.696, 7.772, 19.823], [10.352, 4.097, 15.226], [3.416, 0.777, 18.268], [2.668, 6.021, 23.918], [7.42, 2.584, 18.612], [10.36, 2.519, 23.867], [3.672, 5.976, 20.034], [7.92, 6.015, 23.919], [2.661, 9.52, 23.922], [10.313, 7.772, 21.91], [9.064, 7.768, 23.497], [4.032, 8.13, 15.605], [6.477, 9.516, 22.397], [0.948, 2.619, 20.244], [9.065, 0.765, 23.499], [0.946, 6.019, 20.18], [7.591, 4.262, 22.108], [3.689, 2.516, 20.085], [6.221, 0.826, 18.48], [3.812, 0.767, 23.497], [5.064, 0.766, 21.912], [7.593, 0.764, 22.111], [2.247, 2.462, 18.617], [5.064, 7.765, 21.91], [3.812, 7.769, 23.494], [3.814, 4.268, 23.499], [10.058, 0.793, 19.824], [5.053, 5.702, 15.551], [3.356, 4.22, 18.241], [1.228, 6.021, 22.391], [2.215, 9.623, 18.454], [6.209, 5.954, 20.223], [6.478, 6.015, 22.396], [7.592, 7.767, 22.109], [5.064, 4.266, 21.914], [10.315, 0.767, 21.911], [0.926, 9.38, 20.152], [10.36, 6.02, 23.864], [2.255, 5.991, 18.539], [8.916, 6.033, 19.987], [3.673, 9.55, 20.036], [2.342, 7.771, 22.103], [2.343, 0.77, 22.106], [6.16, 9.479, 20.296], [6.477, 2.513, 22.397], [10.033, 7.763, 19.754], [1.225, 9.52, 22.392], [8.627, 4.262, 18.264], [4.772, 0.771, 19.843], [10.356, 9.52, 23.867], [1.228, 2.519, 22.394], [2.666, 2.52, 23.923], [6.074, 7.751, 18.35], [1.162, 5.247, 12.255], [0.892, 4.267, 18.091], [6.694, 8.262, 14.129], [5.102, 9.516, 23.865], [9.065, 4.264, 23.495], [5.108, 2.516, 23.871], [5.11, 6.02, 23.87], [7.913, 9.516, 23.93], [2.342, 4.269, 22.108], [6.158, 4.242, 18.198], [10.067, 4.282, 19.718], [10.314, 4.265, 21.909], [7.26, 9.47, 18.594], [9.714, 7.486, 16.349], [2.104, 2.252, 16.469], [3.05, 6.434, 13.798], [5.514, 9.367, 15.343], [9.529, 9.281, 15.822], [5.396, 4.584, 13.192], [6.998, 9.657, 16.587], [0.911, 7.23, 12.924], [8.434, 0.399, 15.738], [1.974, 8.871, 13.143], [1.889, 9.678, 16.48], [3.412, 4.707, 12.812], [0.008, 6.949, 14.595], [7.891, 3.44, 14.737], [1.346, 3.344, 10.576], [2.596, 0.612, 15.404], [0.887, 0.821, 18.423], [0.575, 7.416, 17.98], [8.915, 2.459, 19.98], [4.538, 0.528, 15.466], [1.667, 4.104, 15.872], [6.926, 5.207, 14.959], [10.359, 8.17, 11.467], [2.679, 3.674, 14.262]]}, "structure_after_r2SCAN": {"cell_angstrom": [10.5, 10.5, 29.0], "elements": "Si Si O O O O Si Si O Si Si Si O O Si O O O O O Si Si Si O Si Si O O Si Si O Si O O O O O Si Si O O O O O O O O O O O Si O Si O O O Si O O O Si O O O O O O O O Si Si O O O O O Hf Hf Hf O O O Hf O O O O O Hf O Hf O Hf O O O O Hf O O Hf O Hf Hf Hf O O Hf Hf O Hf O O O O O Hf O O O O O Hf Hf Hf O Hf O Hf O O O O O O Hf O O O O O Hf O Hf Zr O O Sn O O O Zr Sn O O Sn O O O Sn O O O O Zr Zr O O", "tags": "111011101000100000101010100111110001000011100110010010100101111001100101112111111212122221212121122212221112112222121112212121122211112222221121111111111111111111111111", "positions_angstrom": [[1.898, 10.287, 12.381], [8.307, 0.882, 9.08], [1.892, 5.675, 9.38], [2.651, 1.291, 7.066], [2.508, 5.975, 16.274], [9.327, 10.409, 9.933], [5.759, 8.073, 10.962], [8.625, 1.405, 5.957], [5.715, 6.615, 11.631], [2.862, 2.906, 6.997], [1.826, 6.92, 8.35], [10.411, 3.842, 5.907], [5.936, 9.365, 11.945], [6.499, 3.457, 7.23], [7.624, 4.631, 7.274], [4.256, 3.054, 6.075], [7.015, 5.874, 6.45], [8.949, 10.359, 5.534], [8.506, 9.606, 12.344], [7.37, 8.236, 5.408], [7.111, 9.494, 13.08], [3.783, 0.12, 7.104], [2.505, 4.231, 9.801], [3.461, 9.398, 6.073], [9.769, 9.671, 11.342], [7.291, 8.768, 8.615], [8.755, 1.414, 7.6], [8.584, 1.082, 17.599], [3.717, 6.582, 15.303], [8.12, 3.931, 10.08], [7.036, 0.252, 14.141], [9.453, 3.047, 14.318], [2.096, 7.242, 5.204], [6.136, 8.044, 7.725], [7.091, 1.838, 5.471], [8.582, 7.786, 18.18], [9.135, 4.276, 6.82], [0.604, 6.722, 5.691], [6.324, 7.329, 6.261], [3.176, 3.6, 8.455], [2.396, 0.893, 13.445], [0.376, 0.164, 11.97], [8.079, 2.308, 9.843], [7.843, 4.937, 8.838], [9.776, 2.42, 5.325], [7.124, 8.042, 10.042], [1.819, 8.286, 9.264], [1.421, 3.504, 6.49], [3.222, 7.095, 7.526], [6.932, 4.229, 11.111], [3.409, 7.758, 6.048], [8.639, 8.682, 7.656], [6.462, 5.306, 12.184], [4.869, 7.239, 5.539], [4.308, 8.178, 10.276], [10.0, 7.893, 5.426], [8.78, 8.806, 6.007], [2.723, 10.186, 10.97], [7.026, 10.352, 8.863], [9.729, 1.515, 14.769], [0.251, 4.002, 11.594], [3.184, 7.758, 18.32], [3.678, 4.424, 10.907], [5.224, 0.85, 6.879], [3.758, 9.966, 8.565], [9.535, 4.469, 10.646], [10.02, 3.162, 12.774], [0.204, 5.249, 5.07], [0.657, 6.54, 7.308], [3.117, 9.163, 9.786], [5.748, 2.313, 6.358], [7.633, 5.744, 13.214], [8.872, 9.629, 19.786], [6.198, 2.594, 20.221], [7.88, 2.488, 23.875], [7.997, 6.17, 16.304], [7.428, 5.963, 18.489], [4.798, 4.235, 19.709], [4.683, 7.744, 19.774], [10.364, 4.088, 15.173], [3.409, 0.747, 18.216], [2.63, 5.992, 23.868], [7.412, 2.558, 18.564], [10.322, 2.49, 23.817], [3.651, 5.947, 19.987], [7.882, 5.986, 23.87], [2.623, 9.491, 23.872], [10.276, 7.743, 21.861], [9.026, 7.74, 23.447], [4.026, 8.131, 15.566], [6.44, 9.487, 22.347], [0.918, 2.599, 20.19], [9.027, 0.737, 23.449], [0.923, 5.992, 20.128], [7.553, 4.234, 22.058], [3.667, 2.49, 20.037], [6.221, 0.791, 18.445], [3.774, 0.739, 23.448], [5.026, 0.738, 21.863], [7.555, 0.735, 22.061], [2.233, 2.432, 18.58], [5.026, 7.737, 21.86], [3.774, 7.74, 23.444], [3.776, 4.24, 23.449], [10.034, 0.769, 19.776], [5.054, 5.708, 15.53], [3.348, 4.194, 18.183], [1.19, 5.992, 22.341], [2.203, 9.591, 18.418], [6.184, 5.928, 20.166], [6.44, 5.986, 22.346], [7.554, 7.739, 22.059], [5.026, 4.238, 21.864], [10.277, 0.739, 21.862], [0.9, 9.347, 20.104], [10.323, 5.992, 23.814], [2.248, 5.972, 18.498], [8.893, 6.013, 19.943], [3.647, 9.525, 19.992], [2.304, 7.743, 22.053], [2.305, 0.742, 22.056], [6.134, 9.443, 20.242], [6.439, 2.485, 22.348], [10.017, 7.74, 19.71], [1.187, 9.492, 22.342], [8.629, 4.237, 18.223], [4.755, 0.743, 19.792], [10.318, 9.492, 23.817], [1.191, 2.491, 22.344], [2.629, 2.491, 23.873], [6.065, 7.725, 18.295], [1.167, 5.219, 12.239], [0.884, 4.248, 18.034], [6.703, 8.264, 14.092], [5.065, 9.487, 23.815], [9.027, 4.236, 23.445], [5.071, 2.487, 23.821], [5.072, 5.991, 23.82], [7.875, 9.488, 23.88], [2.305, 4.241, 22.058], [6.155, 4.219, 18.137], [10.055, 4.259, 19.672], [10.277, 4.237, 21.859], [7.249, 9.435, 18.553], [9.715, 7.464, 16.309], [2.1, 2.23, 16.433], [3.078, 6.428, 13.753], [5.516, 9.354, 15.296], [9.526, 9.255, 15.754], [5.396, 4.555, 13.171], [6.992, 9.647, 16.545], [0.915, 7.21, 12.89], [8.445, 0.378, 15.7], [1.994, 8.842, 13.106], [1.868, 9.656, 16.435], [3.423, 4.686, 12.813], [0.027, 6.916, 14.563], [7.902, 3.395, 14.714], [1.337, 3.326, 10.546], [2.594, 0.592, 15.38], [0.883, 0.789, 18.389], [0.573, 7.403, 17.94], [8.889, 2.428, 19.936], [4.536, 0.512, 15.403], [1.664, 4.085, 15.855], [6.92, 5.158, 14.954], [10.354, 8.15, 11.44], [2.698, 3.646, 14.249]]}, "run_times": ["melt and quench of 2 cells with the learned potential PET-MAD, 64 runs (168 atoms): 2,034 to 7,077 s each on 4 vCPUs (AMD EPYC, Intel Xeon).", "r²SCAN relaxation, 127 runs (168 atoms): 129 to 1,223 s each on 16 vCPUs (AMD EPYC, Intel Xeon).", "HSE06 single point, 4 runs (168 atoms): 592 to 696 s each on 16 vCPUs (AMD EPYC, Intel Xeon)."]}